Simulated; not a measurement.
{"formula": "KFeO2", "space_group": "Pbca", "property": "relaxed structure and ground state", "method": {"name": "PBEsol", "program": "dft", "in_general": "The crystal is relaxed with density functional theory in a plane-wave PAW code, using PBEsol, a GGA functional, with spin. DFT starts from a learned potential's guess (PET-MAD or PET-OMat) where that lies near the starting structure, and from the starting structure too where the guess goes far. A few collinear magnetic orders are tried wherever a moment survives, and the relaxation keeps the starting symmetry unless such an order lowers it. All this is at 0 K, for perfectly ordered crystals, without zero-point energy, spin–orbit coupling, a Hubbard U or long-range dispersion forces."}, "values": {"volume_Å3_per_atom": 15.15, "density_g_per_cm3": 3.48, "formation_energy_eV_per_atom": -1.531, "band_gap_eV": 1.57, "least_direct_gap_eV": 1.57, "magnetic_order": "antiferromagnetic", "net_spin_moment_μB_per_formula_unit": 0.0, "largest_atomic_spin_moment_μB": 3.09}, "structure": {"cell": {"a": 5.54, "b": 11.098, "c": 15.767}, "sites": [["K", "8c", 0.1677, 0.232, 0.1864], ["K", "8c", 0.2543, 0.0107, 0.564], ["Fe", "8c", 0.1945, 0.2345, 0.437], ["Fe", "8c", 0.2404, 0.5094, 0.8118], ["O", "8c", 0.0725, 0.5242, 0.2189], ["O", "8c", 0.12, 0.7174, 0.028], ["O", "8c", 0.1839, 0.5873, 0.4028], ["O", "8c", 0.2161, 0.1664, 0.8443]], "relaxed_in": "PBEsol", "starting_structure": "a measured one from the Crystallography Open Database", "before_relaxation": {"space_group": "Pbca", "cell": {"a": 5.577, "b": 11.227, "c": 15.89}, "sites": [["K", "8c", 0.184, 0.238, 0.18], ["K", "8c", 0.242, 0.008, 0.572], ["Fe", "8c", 0.215, 0.237, 0.435], ["Fe", "8c", 0.243, 0.506, 0.817], ["O", "8c", 0.068, 0.519, 0.216], ["O", "8c", 0.091, 0.711, 0.017], ["O", "8c", 0.157, 0.584, 0.404], ["O", "8c", 0.218, 0.169, 0.839]]}}, "measured": ["Measured at an unlisted temperature: a = 5.577 Å, b = 11.227 Å and c = 15.890 Å (Tomkowicz and Szytuła, Journal of Physics and Chemistry of Solids 38, 1117, 1977; COD 1530885). The relaxed volume is 2.6% smaller. In the measured cell, the relaxed fractional coordinates put every atom within 0.25 Å of its measured place. One K atom's 2 nearest K in the measured crystal lie at a mean of 3.31 Å, and in the relaxed one the same atoms lie at a mean of 3.41 Å. One K atom's nearest Fe in the measured crystal lies at 3.19 Å, and in the relaxed one those two lie 3.26 Å apart. Either the calculation or the measurement may be at fault, since published coordinates are often much less sure than the cell."], "notes_on_the_results": {"notes": ["Relaxed KFeO₂: space group Pbca, 64 atoms in the primitive cell, 15.15 Å³ per atom, 3.48 g/cm³", "Neighbours: K1 has 8 O at 2.75 to 3.32 Å and 2 Fe at 3.26 and 3.35 Å [2 more O at 3.78 to 3.86 Å]. K2 has 8 O (4 at 2.67 to 2.70 and 4 at 3.15 to 3.42 Å), 3 Fe (1 at 3.21, 1 at 3.37 and 1 at 3.42 Å) and 4 K at 3.34 to 3.48 Å [1 more O at 3.74 Å]. Fe1 and Fe2 have 4 O at 1.83 to 1.85 Å [FeO₄ tetrahedron, angles 106 to 114°]. O1 has 2 Fe at 1.83 and 1.84 Å (135° apart) and 4 K at 2.67 to 3.32 Å. O2 and O4 have 2 Fe at 1.83 to 1.84 Å (137 to 143° apart) and 4 K (2 at 2.70 to 2.79 and 2 at 3.15 to 3.42 Å). O3 has 2 Fe at 1.84 and 1.85 Å (131° apart) and 3 K (1 at 2.67, 1 at 2.70 and 1 at 2.89 Å). The shortest Fe–Fe distance is 3.36 Å.", "DFT ends in this structure both from the starting structure and from a learned potential's guess.", "Formation energy: −1.531 eV per atom, from bcc K (space group Im-3m), hcp Fe (space group P6_3/mmc, antiferromagnetic in PBEsol, unlike the real metal; PBEsol puts this form 37 meV per atom lower than bcc Fe) and O₂ molecules.", "Magnetism: antiferromagnetic, with no net moment. Spins are opposed in all of the Fe1–Fe2 pairs at 3.36 Å and in all of the Fe2–Fe2 pairs at 3.39 Å. The spins form alternating (001) layers, 2.0 Å apart. The pairs that O bridges at over 140° are Fe–O–Fe at 3.48 Å (143°), all opposed. The moments within atomic spheres, whose radii are about 0.4 of each atom's shortest bond and so grow with it, are Fe1 ±3.09, Fe2 ±3.08 μB.", "This is the lowest state found from 94 collinear starts. On one structure close to the final one, rougher runs with fewer k-points give the states these energies in meV per Fe, by the share of pairs that are opposed: this order (all of Fe1–Fe2 at 3.36 Å, all of Fe2–Fe2 at 3.39 Å, all of Fe1–Fe1 at 3.43 Å and all of Fe1–Fe2 at 3.48 Å), −805; all of Fe1–Fe2 at 3.36 Å, half of Fe2–Fe2 at 3.39 Å, all of Fe1–Fe1 at 3.43 Å and all of Fe1–Fe2 at 3.48 Å, −714; none of Fe1–Fe2 at 3.36 Å, all of Fe2–Fe2 at 3.39 Å, all of Fe1–Fe1 at 3.43 Å and all of Fe1–Fe2 at 3.48 Å, −644; parallel, 0. With each relaxed and with the full k-points, this state lies 724 meV per Fe below parallel spins. The list leaves out further states, from −630 up. In the list, the state at 0 is a metal.", "Band gap (PBEsol): 1.57 eV, direct, at a point near k = (0.4, 0, 0). Here k is in the reciprocal axes of the conventional cell."]}, "run_times": {"this_calculation": ["The learned potential PET-OMat, first guess at the structure, which DFT may not use (64 atoms): 15 s on 4 vCPUs (AMD EPYC).", "PBEsol single point, 3 runs (64 atoms, 8 k-points, spin-polarised): 44 to 62 s each on 4 vCPUs (AMD EPYC), summing to 2.8 min.", "PBEsol single point, 185 runs: from 11 s (64 atoms, 24 k-points, light settings) to 3.6 min (128 atoms, 18 k-points, spin-polarised, light settings) on 16 vCPUs, summing to 3.4 h.", "PBEsol relaxation, 6 runs (64 atoms, spin-polarised): from 43 s (8 k-points, 5 steps) to 2.5 min (40 k-points, 7 steps) on 16 vCPUs, summing to 8.9 min.", "PBEsol single point with band energies, 2 runs (64 atoms, 48 k-points, spin-polarised): 2.6 min (bands at 13 k-points) and 4.5 min (bands at 41 k-points) on 16 vCPUs.", "Together these used 58 vCPU-hours."]}}